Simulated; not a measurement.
{"formula": "Hf6Fe5Ir", "space_group": "Cmmm", "property": "magnetic ground state among collinear orders", "method": {"name": "r²SCAN", "program": "dft", "known_error": "On metals of V to Ni other than oxides and halides in our tests, it told rightly whether a magnet has a net moment or is an antiferromagnet in 82 of 96, made strong magnets' net moments 14% too large on average, and gave moments to 13 of 22 that have no magnetic order. Its competing phases and elements may have used any of our builds. Put on one zero, their energies agreed within 0.13 meV per atom in nine of ten, but about one magnetic run in fifty ended in another state."}, "notes": ["The moments are spins alone, and a site's is that within a sphere whose radius is about 0.4 of its atom's shortest bond.", "A label such as Hf2 counts that element's sites, in the structure's order.", "The values with spin–orbit coupling rest on a further run, with no atom moved and the spins started along c. All the others leave it out.", "r²SCAN puts the magnetic metals Cr, Fe and Co too low in energy beside many of their compounds, so one that has been made can seem unstable, most of all where that element is among its competing phases.", "Plain r²SCAN's moments in the antiferromagnetic metals that we tested were about right where the measured ones are large, but 1 to 2 μB too high where those are about 2 μB or less. Plain r²SCAN also gives moments, small or large, to many metals that have no magnetic order."], "caution": "Some of these results are doubtful; see the notes after them.", "values": {"magnetic_order": "antiferromagnetic", "kind_of_order_is_decided_in_this_method": true, "net_moment_μB_per_formula_unit": 0.0, "site_moments_μB": {"Hf2": [0.04, -0.04], "Fe1": [1.28, -1.28], "Fe2": [1.11, -1.11], "Fe3": [1.32, -1.32], "Ir": [0.14, -0.14]}, "with_spin_orbit": {"sizes_of_spin_moments_μB": {"Fe": {"from": 1.13, "to": 1.33}}}, "without_it_on_the_same_k_points": {"sizes_of_spin_moments_μB": {"Fe": {"from": 1.14, "to": 1.34}}}, "list_of_orders": [{"order": "spins opposed in none of the Fe1–Fe2 pairs at 3.16 Å, all of the Fe2–Fe3 pairs at 3.16 Å and none of the Fe1–Fe2 pairs at 4.48 Å", "energy_meV_per_magnetic_atom": -30}, {"order": "the ground state's order (spins opposed in half of the Fe1–Fe2 pairs at 3.16 Å, none of the Fe2–Fe3 pairs at 3.16 Å and all of the Fe1–Fe2 pairs at 4.48 Å)", "energy_meV_per_magnetic_atom": -24}, {"order": "spins opposed in none of the Fe1–Fe2 pairs at 3.16 Å, half of the Fe2–Fe3 pairs at 3.16 Å and none of the Fe1–Fe2 pairs at 4.48 Å", "energy_meV_per_magnetic_atom": -7.9}, {"order": "parallel spins", "energy_meV_per_magnetic_atom": 0}, {"order": "spins opposed in all of the Fe1–Fe2 pairs at 3.16 Å, none of the Fe2–Fe3 pairs at 3.16 Å and none of the Fe1–Fe2 pairs at 4.48 Å (0.7 to 1.1 μB on Fe)", "energy_meV_per_magnetic_atom": 26}]}, "structure": {"cell": {"a": 4.465, "b": 13.388, "c": 6.37}, "sites": [["Hf", "4k", 0, 0, 0.2439], ["Hf", "8n", 0, 0.3308, 0.2472], ["Fe", "2b", 0.5, 0, 0], ["Fe", "4i", 0, 0.166, 0], ["Fe", "4j", 0, 0.1664, 0.5], ["Ir", "2c", 0.5, 0, 0.5]], "relaxed_in": "r²SCAN", "starting_structure": "a calculated one from the Alexandria database"}, "ground_state": {"method": "r²SCAN", "program": "dft", "energy_above_hull_meV_per_atom": 54}, "notes_on_the_results": {"notes": ["By their coarse meshes of k-points, the list's energies can be several meV off.", "Spins are opposed in half of the Fe1–Fe2 pairs at 3.15 Å and in half of the Fe3–Fe3 pairs at 3.16 Å. The spins form alternating (110) layers, 1.4 Å apart.", "This is the lowest state found from 36 collinear starts. The list's distances and energies, per Fe, are from rougher runs with fewer k-points, on the structure relaxed from parallel spins. With the two compared states relaxed and with the full k-points, this state lies 34 meV per Fe below parallel spins. The order that is lowest in the list ends 2.4 meV per Fe above this one. The list leaves out further states, from +0.8 up.", "In its magnetic order, a distortion strains the crystal by up to 0.8%, which is averaged out in the structure that is given."]}}